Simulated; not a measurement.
{"formula": "Ca2CoIr", "space_group": "R3m", "property": "plasma frequency and Fermi velocity", "method": {"name": "r²SCAN+rVV10", "program": "The DFT code and BoltzTraP2 26.3.1", "known_error": "In our tests on 28 metals, its plasma frequencies missed the measured ones by 13% in the median and were mostly too high, most of all in the magnets Fe and FeSn, at 1.7 and 2.6 times the measured."}, "notes": ["BoltzTraP2 interpolated the bands from 391 irreducible k-points. The sums over the Fermi surface are at 300 K, without spin–orbit coupling. The plasma frequency is Drude's, unscreened. All electrons are taken to have one mean free path λ, which isn't calculated. Correlations that make electrons heavier are left out.", "These are the figures of the magnetic order that is given, and can change much with that order.", "The remaining notes are on the crystal's structure and ground state.", "r²SCAN puts the magnetic metals Cr, Fe and Co too low in energy beside many of their compounds, so one that has been made can seem unstable, most of all where that element is among its competing phases.", "r²SCAN+rVV10 can give a metal moments that are too large, or that the real one lacks, and can choose the wrong order."], "caution": "The crystal's structure or ground state is in some doubt; see the notes after the results.", "structure": {"cell": {"a": 4.059, "c": 22.262}, "sites": [["Ca", "3a", 0, 0, 0], ["Ca", "3a", 0, 0, 0.1726], ["Co", "3a", 0, 0, 0.4192], ["Ir", "3a", 0, 0, 0.7534]], "relaxed_in": "r²SCAN+rVV10", "starting_structure": "a calculated one from the Alexandria database"}, "values": {"plasma_frequency_eV": 2.68, "rms_fermi_velocity_1e5_m_per_s": 4.09, "resistivity_times_mean_free_path_1e-16_ohm_m2": 28.8, "lowest_plasma_frequency_eV": 1.18, "highest_plasma_frequency_eV": 3.17, "resistivity_times_mean_free_path_along_best_axis_1e-16_ohm_m2": 20.6, "resistivity_times_mean_free_path_along_worst_axis_1e-16_ohm_m2": 147}, "ground_state": {"method": "r²SCAN+rVV10", "program": "dft", "energy_above_hull_meV_per_atom": 79, "magnetic_order": "antiferromagnetic"}, "notes_on_the_results": {"notes": ["The plasma frequency is 3.17 eV in the ab plane and 1.18 along c, with a root mean square of 2.68. On their own k-mesh, these sums have 0.43 states per eV and atom at the Fermi level.", "The resistivity times λ is 20.6 × 10⁻¹⁶ Ω m² in the ab plane and 147 along c, with a harmonic mean of 28.8.", "The remaining notes are on the crystal's structure and ground state.", "In its magnetic order, a distortion shifts atoms by up to 0.06 Å, which is averaged out in the structure that is given."]}, "run_times": {"this_property": ["r²SCAN+rVV10 single point with band energies, 7 runs (16 atoms, 512 k-points, spin-polarised): from 88 s (bands at 30 k-points) to 5.6 min (bands at 320 k-points) on 16 vCPUs, summing to 22 min.", "BoltzTraP2, band interpolation and Boltzmann transport, 4 runs (16 atoms, 30 bands): from 4 s (30 irreducible k-points) to 10 s (391 irreducible k-points) on 4 vCPUs (AMD EPYC), summing to 29 s.", "Together these used 5.9 vCPU-hours."]}}